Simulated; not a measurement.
{"formula": "Sr2Cu4Sn3Ge", "space_group": "P-4m2", "property": "relaxed structure and formation energy", "method": {"name": "r²SCAN", "program": "dft", "known_error": "On alloys and other crystals with few anions or none in our tests, it missed measured formation enthalpies by 0.05 eV per atom and volumes by 1.5% on average. Its competing phases and elements may have used any of our builds. Put on one zero, their energies agreed within 0.13 meV per atom in nine of ten, but about one magnetic run in fifty ended in another state."}, "notes": ["A learned potential took the relaxation's first steps, and DFT finished it. No distortion of lower symmetry was looked for, except any that an order of spins or orbitals brings, so the crystal may be unstable against one.", "The values with spin–orbit coupling rest on a further run, with no atom moved. All the others leave it out.", "The hull is built from a list of measured and predicted phases of these elements, in the same method. Most of those were relaxed by a learned potential and then loosely by DFT, which in a few left the potential's cell as it was.", "In our tests the cohesive energies of 22 transition metals missed by 0.4 eV per atom on average, and a compound carries its elements' errors in proportion.", "The states at the Fermi level are averaged over about 0.1 eV.", "A label such as Cu1 counts that element's sites, in the structure's order.", "The formation energy is relative to fcc Sr (ferromagnetic in r²SCAN, unlike the real metal; the moments lower that metal by about 8 meV per Sr atom), fcc Cu, grey Sn and diamond Ge.", "Our list of phases has no other structure of this formula, so none was compared.", "r²SCAN puts grey tin, the reference for Sn, about 0.1 eV per atom too far below white tin, the metal (against the real difference in Mehl et al., arXiv:2010.07168). So a metal's formation energy can be about 0.1 eV too high for each Sn atom, as our fit to measured intermetallics also finds, with a wide scatter. That changes its energy above the hull only where elemental Sn is a competing phase."], "structure": {"cell": {"a": 4.468, "c": 10.643}, "sites": [["Sr", "2g", 0, 0.5, 0.2488], ["Cu", "1a", 0, 0, 0], ["Cu", "1b", 0.5, 0.5, 0], ["Cu", "2g", 0, 0.5, 0.6258], ["Sn", "1c", 0.5, 0.5, 0.5], ["Sn", "2g", 0, 0.5, 0.8723], ["Ge", "1d", 0, 0, 0.5]], "relaxed_in": "r²SCAN", "before_relaxation": {"source": "a calculated one from the Alexandria database", "space_group": "P-4m2", "cell": {"a": 4.535, "c": 10.627}, "sites": [["Sr", "2g", 0, 0.5, 0.2473], ["Cu", "1a", 0, 0, 0], ["Cu", "1b", 0.5, 0.5, 0], ["Cu", "2g", 0, 0.5, 0.6252], ["Sn", "1c", 0.5, 0.5, 0.5], ["Sn", "2g", 0, 0.5, 0.8734], ["Ge", "1d", 0, 0, 0.5]]}}, "values": {"formation_energy_eV_per_atom": -0.331, "energy_above_hull_meV_per_atom": 51, "cohesive_energy_eV_per_atom": 3.61, "band_gap_eV": 0.0, "states_at_fermi_level_per_eV_per_atom": 0.39, "unenhanced_sommerfeld_coefficient_mJ_per_K2_per_mol_of_atoms": 0.91, "density_g_per_cm3": 6.71, "volume_Å3_per_atom": 21.25, "magnetic_order": "none", "formation_energy_with_spin_orbit_eV_per_atom": -0.331, "band_gap_with_spin_orbit_eV": 0.0, "states_at_fermi_level_with_spin_orbit_per_eV_per_atom": 0.39, "dimensions_of_bonding": 3, "is_polar": false, "nearest_neighbours_Å": {"Cu–Ge": 2.6, "Cu–Sn": 2.6, "Sr–Sn": 3.41}, "neighbours": {"Sr": "6 Sn (4 at 3.41 and 2 at 3.48 Å), 8 Cu (4 at 3.43 and 4 at 3.46 Å) and 2 Ge at 3.48 Å [1 more Sn at 4.01 Å]", "Cu1 and Cu2": "4 Sn at 2.62 Å, 4 Cu at 3.16 Å and 4 Sr at 3.46 Å", "Cu3": "3 Sn (2 at 2.60 and 1 at 2.62 Å), 2 Ge at 2.60 Å and 4 Sr at 3.43 Å", "Sn1": "4 Cu at 2.60 Å, 4 Ge at 3.16 Å and 4 Sr at 3.48 Å", "Sn2": "5 Cu at 2.62 Å and 4 Sr at 3.41 Å [1 more Sr at 4.01 Å]", "Ge": "4 Cu at 2.60 Å, 4 Sn at 3.16 Å and 4 Sr at 3.48 Å [distorted cuboctahedron]"}, "lowest_mixture_of_other_formulas": [{"formula": "SrCu2Sn2", "space_group": "C2/m", "share_of_atoms": 0.75, "formation_energy_eV_per_atom": -0.374, "structure_is_from": "the Materials Project"}, {"formula": "SrCu2Ge2", "space_group": "I4/mmm", "share_of_atoms": 0.25, "formation_energy_eV_per_atom": -0.403, "structure_is_from": "the Materials Project"}], "energy_above_that_mixture_meV_per_atom": 51}, "notes_on_the_results": {"notes": ["No lower state came from starting with parallel spins."]}, "run_times": {"relaxation_and_ground_state": ["The learned potential PET-MAD, first guess at the structure, which DFT may not use (10 atoms): 14 s on 4 vCPUs (AMD EPYC).", "r²SCAN single point, 5 runs (10 atoms): from 15 s (144 k-points, light settings) to 31 s (432 k-points) on 4 vCPUs (AMD EPYC), summing to 1.8 min.", "r²SCAN relaxation, 2 runs (10 atoms): 11 s (196 k-points, 4 steps) and 15 s (432 k-points, 3 steps) on 16 vCPUs (AMD EPYC).", "r²SCAN single point with band energies (10 atoms, 200 k-points, bands at 121 k-points): 14 s on 16 vCPUs (AMD EPYC).", "r²SCAN single point with density of states (10 atoms, 147 k-points, 1,176-point k-mesh for the density of states): 12 s on 16 vCPUs (AMD EPYC).", "r²SCAN+SOC single point with density of states (10 atoms, 147 k-points, 1,176-point k-mesh for the density of states): 47 s on 16 vCPUs (AMD EPYC).", "Together these used 34 vCPU-minutes."]}}